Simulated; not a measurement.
{"formula": "BaMgAu4Zn2", "space_group": "R-3m", "property": "plasma frequency and Fermi velocity", "method": {"name": "r²SCAN", "program": "The DFT code and BoltzTraP2 26.3.1", "known_error": "In our tests on 28 metals, its plasma frequencies missed the measured ones by 13% in the median and were mostly too high, most of all in the magnets Fe and FeSn, at 1.7 and 2.6 times the measured."}, "notes": ["BoltzTraP2 interpolated the bands from 1008 irreducible k-points. The sums over the Fermi surface are at 300 K, without spin–orbit coupling. The plasma frequency is Drude's, unscreened. All electrons are taken to have one mean free path λ, which isn't calculated. Correlations that make electrons heavier are left out."], "structure": {"cell": {"a": 4.498, "c": 28.829}, "sites": [["Ba", "3a", 0, 0, 0], ["Mg", "3b", 0, 0, 0.5], ["Au", "6c", 0, 0, 0.128], ["Au", "6c", 0, 0, 0.4075], ["Zn", "6c", 0, 0, 0.2321]], "relaxed_in": "r²SCAN", "starting_structure": "a calculated one from the Alexandria database"}, "values": {"plasma_frequency_eV": 5.09, "rms_fermi_velocity_1e5_m_per_s": 7.58, "resistivity_times_mean_free_path_1e-16_ohm_m2": 16.2, "lowest_plasma_frequency_eV": 3.07, "highest_plasma_frequency_eV": 5.84, "resistivity_times_mean_free_path_along_best_axis_1e-16_ohm_m2": 13.0, "resistivity_times_mean_free_path_along_worst_axis_1e-16_ohm_m2": 31.9}, "ground_state": {"method": "r²SCAN", "program": "dft", "energy_above_hull_meV_per_atom": 110, "magnetic_order": "none"}, "notes_on_the_results": {"notes": ["The plasma frequency is 5.84 eV in the ab plane and 3.07 along c, with a root mean square of 5.09. On their own k-mesh, these sums have 0.36 states per eV and atom at the Fermi level.", "The resistivity times λ is 13.0 × 10⁻¹⁶ Ω m² in the ab plane and 31.9 along c, with a harmonic mean of 16.2."]}, "run_times": {"this_property": ["r²SCAN single point with band energies (8 atoms, 338 k-points, bands at 60 k-points): 37 s on 4 vCPUs (Intel Xeon).", "r²SCAN single point with band energies, 6 runs (8 atoms, 338 k-points): from 10 s to 32 s (both of those: bands at 320 k-points) on 16 vCPUs, summing to 98 s.", "BoltzTraP2, band interpolation and Boltzmann transport, 4 runs (8 atoms, 5 bands): from 11 s (391 irreducible k-points) to 14 s (60 irreducible k-points) on 4 vCPUs (Intel Xeon), summing to 51 s.", "Together these used 32 vCPU-minutes."]}}